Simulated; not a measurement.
{"formula": "Na2UTeO7", "space_group": "Ama2", "property": "surface energy and band edges", "of": {"face": "(0 1 1)", "terminations": ["half a plane of O, with 2 O at 1.49 Å beneath it as cut", "half a plane of O, with O at 0.63 Å beneath it as cut"]}, "method": {"name": "r²SCAN on a slab, with HSE06 for the band edges that are marked so", "program": "dft", "known_error": "We haven't tested such a face's values against measurement."}, "notes": ["The surface stress is rough: in our test on one face of a metal, it went from 0.8 to 1.9 N/m with the mesh and the thickness.", "The cut leaves half of one plane on each side, and a face that ends in a whole plane can have very different values.", "The cut breaks 16.5 Na–O (2.33 to 2.85 Å), 3.1 Te–O (1.90 Å) and 1.0 U–O (2.23 Å) bonds per nm², for the two new faces together.", "The slab's two sides differ, so its energy and stress are their means, and any pair of numbers is in the order of the terminations.", "The slab is bare and stoichiometric. A learned potential (PET-OMat) chose its cut and starting positions, from which r²SCAN relaxed it, with its middle held. A reconstruction may have been missed.", "The remaining notes are on the crystal's structure and ground state.", "Where empty 5f levels set the gap, that in r²SCAN can be far narrower than a hybrid functional's, and we haven't tested it against measurement.", "With spin–orbit coupling a gap in r²SCAN is usually too narrow, so it needn't be nearer the real one than the gap without."], "caution": "Some of these results are doubtful; see the notes after them.", "values": {"mean_surface_energy_J_per_m2": 1.03, "ionisation_energy_eV": null, "electron_affinity_eV": null, "mean_tensile_surface_stress_averaged_over_directions_N_per_m": 0.0, "outer_atoms_move_out_from_slab_middle_A": [{"O": {"least": -0.05, "greatest": 0.1}}, {"O": -0.25}]}, "structure": {"cell": {"a": 7.534, "b": 10.406, "c": 7.531}, "sites": [["Na", "4a", 0, 0, 0], ["Na", "4b", 0.25, 0.2305, 0.2621], ["U", "4b", 0.25, 0.2373, 0.75], ["Te", "4a", 0, 0, 0.5188], ["O", "4b", 0.25, 0.0532, 0.5262], ["O", "4b", 0.25, 0.1474, 0.964], ["O", "4b", 0.25, 0.3279, 0.5401], ["O", "8c", 0.0175, 0.371, 0.1955], ["O", "8c", 0.0457, 0.3786, 0.8363]], "relaxed_in": "r²SCAN", "starting_structure": "a calculated one from the Materials Project", "slab": {"atoms": 132, "thickness_A": 18.3, "surface_cell": {"a": 7.53, "b": 12.85, "gamma": 90.0}}}, "ground_state": {"method": "r²SCAN", "program": "dft", "energy_above_hull_meV_per_atom": 0, "magnetic_order": "none"}, "notes_on_the_results": {"notes": ["Once relaxed, the slab seems to have an electric field inside, which tilts its levels from one face to the other. So its levels are unreliable, and aren't given as values.", "The slab has next to no gap, because its faces have states of their own or charge passes between them. Moments or a larger reconstruction could open a gap and lower the energy.", "The values leave out spin–orbit coupling, which takes the crystal's gap from 2.21 to 2.00 eV, and can move both band edges.", "Another cut of this face, which the learned potential puts about as low or lower, wasn't calculated to the end or failed a check."]}, "run_times": {"this_property": ["The learned potential PET-OMat, first guess at the structure, which DFT may not use (22 atoms): 9 s on 4 vCPUs (AMD EPYC).", "The learned potential PET-OMat, screening and relaxations of candidate slabs, 6 runs: from 2.2 min (at most 128 atoms, 1 face) to 17 min (at most 128 atoms, 13 faces) on 16 vCPUs, summing to 48 min.", "r²SCAN relaxation in a fixed cell, 7 runs (cell with vacuum): from 40 s (44 atoms, 9 k-points, 7 steps) to 8.6 min (132 atoms, 15 k-points, 9 steps) on 16 vCPUs, summing to 19 min.", "r²SCAN single point, 26 runs: from 14 s (44 atoms, 24 k-points) to 12 min (132 atoms, 48 k-points, cell with vacuum) on 16 vCPUs, summing to 85 min.", "r²SCAN single point, 6 runs: from 20 s (22 atoms, 45 k-points) to 1.9 min (44 atoms, 24 k-points) on 4 vCPUs, summing to 5.7 min.", "r²SCAN single point with band energies, 3 runs (cell with vacuum): from 65 s (66 atoms, 9 k-points, bands at 20 k-points) to 10 min (132 atoms, 40 k-points, bands at 17 k-points) on 16 vCPUs (AMD EPYC), summing to 14 min.", "r²SCAN single point with band energies, 2 runs (22 atoms, bands at 1 k-point): 29 s (36 k-points) and 30 s (45 k-points) on 4 vCPUs (Intel Xeon).", "HSE06 single point with band energies (22 atoms, 45 k-points, bands at 4 k-points): 2.6 min on 16 vCPUs (AMD EPYC).", "HSE06 single point, 2 runs (88 atoms, cell with vacuum): 47 min (2 k-points) and 70 min (6 k-points) on 32 vCPUs (AMD EPYC).", "HSE06 single point (44 atoms, 4 k-points, cell with vacuum): 7.4 min on 16 vCPUs (Intel Xeon).", "Together these used 109 vCPU-hours.", "These runs were for 8 cuts of its faces together."]}}